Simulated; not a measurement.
{"formula": "La2InGaTe5", "space_group": "Cmc2_1", "property": "Bader charges", "method": {"name": "r²SCAN+rVV10, with Bader's analysis of the density", "program": "our DFT code", "known_error": "In our tests on over 100 crystals, our DFT code's and VASP's mean charges of an element differed by 0.01 e in the median, and by about 0.3 e at most, in perchlorates, where our DFT code's match a calculation with all the electrons."}, "notes": ["Sites are numbered by element in the order of the structure's list, and are given only where an element's atoms differ by 0.05 e or more.", "A Bader charge is not an oxidation state: in a salt it's usually smaller, and in an alloy it also counts how the atoms share the space.", "Our own script averages the atoms' charges, and gives any maximum of the density on a bond between two like atoms of a non-metal or metalloid to those atoms.", "Electrons between the atoms, as in an electride, count as an atom's unless the density has a maximum there.", "The values leave out spin–orbit coupling."], "values": {"mean_charges_e": {"La": 1.72, "In": 0.54, "Ga": 0.61, "Te": -0.92}, "charges_of_unlike_sites_e": {"Te1": -0.67, "Te2": -1.0, "Te3": -0.84, "Te4": -1.13, "Te5": -0.96}, "mean_basin_volumes_Å3": {"La": 24.0, "In": 24.2, "Ga": 17.7, "Te": 39.2}}, "structure": {"cell": {"a": 4.437, "b": 19.673, "c": 13.108}, "sites": [["La", "4a", 0, 0.1124, 0], ["La", "4a", 0, 0.1292, 0.3715], ["In", "4a", 0, 0.2078, 0.6662], ["Ga", "4a", 0, 0.4348, 0.2299], ["Te", "4a", 0, 0.0444, 0.6184], ["Te", "4a", 0, 0.2863, 0.9984], ["Te", "4a", 0, 0.3201, 0.3382], ["Te", "4a", 0, 0.3648, 0.6809], ["Te", "4a", 0, 0.4958, 0.9033]], "relaxed_in": "r²SCAN+rVV10", "starting_structure": "a calculated one from the Alexandria database"}, "ground_state": {"method": "r²SCAN+rVV10", "program": "our DFT code", "energy_above_hull_meV_per_atom": 90, "magnetic_order": "none"}, "run_times": {"this_property": ["Our DFT code, r²SCAN+rVV10 single point with Bader charges (18 atoms, 180 k-points): 62 s on 16 vCPUs (AMD EPYC)."]}}